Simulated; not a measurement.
{"series": "On α-AlF₃(01-12) at its fivefold site, M(CH₃)₃ hands one CH₃ to one Al atom, and leaves with one of the surface's halogen atoms", "what_changes": "the central atom M", "about": "These values are gathered from the members' own records, and the series may have further members that aren't given here. A pair of members is compared in the methods that have both. The methods disagree on it if two put it in opposite orders, each by more than any stated margin, and it's otherwise too close to tell if one is within that margin. Signs are counted likewise. A percentage is null where the mean size is within the margin. Agreement between methods doesn't show that they're right.", "quantities": [{"quantity": "the barrier from the lowest earlier minimum on the surface to the saddle, in eV", "methods_and_checks": ["A model of a step in thermal atomic layer etching. Materials and reagents are varied systematically, so this pair needn't be a known or workable etch. A star marks what is bound to the surface. Each gas is the one written molecule, though some would condense or form dimers, as those of Al and Ga do strongly. Plane-wave PAW DFT on slabs in the DFT code, with no zero-point terms. A learned potential proposed the structures, r²SCAN+rVV10 converged them, and any other method is a single point on those. This sort missed our check against the temperatures at which chlorosilanes begin to exchange Cl for F on fluoride powders, which tests only an order. Over 14 cases, the path's highest point over the free reagent in r²SCAN+rVV10 put 16 of 22 like pairs (73%) in the measured order, where the mark was 75% and chance gives 50%. No other reagent or sort of surface was tested. Si(CH₃)₄, which doesn't react, lay above SiCl₄ on 5 of the 5 fluorides that have both values, where the mark was 5 of 6. No single step's measured barrier was found. RPBE has no dispersion term, so can put a state that dispersion binds, as it does a large adsorbed molecule, far too high. The methods' agreement is therefore also counted without it. A search with twice the effort and another seed led DFT to a highest saddle or a product over 0.1 eV lower in 8 of 28 repeated cases (by up to 1.19 eV), and to another sort of outcome in 3. On bare oxides alone, it found a lower one in 4 of 7. "], "members": [{"member": "Al", "note": "F* + Al(CH₃)₃ → CH₃* + AlF(CH₃)₂. Al goes to a terminal F that isn't bonded to that Al atom. The path rises with no saddle."}, {"member": "B", "note": "F* + B(CH₃)₃ → CH₃* + BF(CH₃)₂. B goes to a terminal F that isn't bonded to that Al atom. In r²SCAN+rVV10 this path's own products lie 1.3 eV above the saddle.", "r²SCAN+rVV10": 0.67, "HSE06-D3(BJ)": 0.67, "rev-vdW-DF2": 0.66, "RPBE": 0.81, "ωB97M-V": 0.7}, {"member": "Ga", "note": "F* + Ga(CH₃)₃ → CH₃* + GaF(CH₃)₂. Ga goes to a terminal F that isn't bonded to that Al atom. The path rises with no saddle."}, {"member": "In", "note": "F* + In(CH₃)₃ → CH₃* + InF(CH₃)₂. In goes to a terminal F that isn't bonded to that Al atom. In r²SCAN+rVV10 this path's own products lie 2.9 eV above the saddle.", "r²SCAN+rVV10": 0.47, "HSE06-D3(BJ)": 0.55, "rev-vdW-DF2": 0.57, "RPBE": 0.83, "ωB97M-V": 0.46}], "agreement": {"margin": 0.03, "all methods but RPBE": {"on_each_member's_sign": {"agree": 2, "disagree": 0}, "on_each_pair's_order": {"agree": 1, "disagree": 0}}, "all methods": {"on_each_member's_sign": {"agree": 2, "disagree": 0}, "on_each_pair's_order": {"agree": 0, "disagree": 0, "too_close_to_tell": 1}}, "HSE06-D3(BJ) against r²SCAN+rVV10": {"on_each_member's_sign": {"agree": 2, "disagree": 0}, "on_each_pair's_order": {"agree": 1, "disagree": 0}, "mean_difference": 0.04, "mean_absolute_difference_as_percent_of_the_mean_size": 7.0, "mean_absolute_difference_in_changes_between_members_as_percent_of_their_mean_size": 40.0}, "rev-vdW-DF2 against r²SCAN+rVV10": {"on_each_member's_sign": {"agree": 2, "disagree": 0}, "on_each_pair's_order": {"agree": 1, "disagree": 0}, "mean_difference": 0.045, "mean_absolute_difference_as_percent_of_the_mean_size": 9.6, "mean_absolute_difference_in_changes_between_members_as_percent_of_their_mean_size": 55.0}, "ωB97M-V against r²SCAN+rVV10": {"on_each_member's_sign": {"agree": 2, "disagree": 0}, "on_each_pair's_order": {"agree": 1, "disagree": 0}, "mean_difference": 0.01, "mean_absolute_difference_as_percent_of_the_mean_size": 3.5, "mean_absolute_difference_in_changes_between_members_as_percent_of_their_mean_size": 20.0}, "RPBE against r²SCAN+rVV10": {"on_each_member's_sign": {"agree": 2, "disagree": 0}, "on_each_pair's_order": {"agree": 0, "disagree": 0, "too_close_to_tell": 1}, "mean_difference": 0.25, "mean_absolute_difference_as_percent_of_the_mean_size": 43.9, "mean_absolute_difference_in_changes_between_members_as_percent_of_their_mean_size": 110.0}}}, {"quantity": "the largest rise on the whole way from the reactants to the products, any desorption included, in eV", "methods_and_checks": ["A model of a step in thermal atomic layer etching. Materials and reagents are varied systematically, so this pair needn't be a known or workable etch. A star marks what is bound to the surface. Each gas is the one written molecule, though some would condense or form dimers, as those of Al and Ga do strongly. Plane-wave PAW DFT on slabs in the DFT code, with no zero-point terms. A learned potential proposed the structures, r²SCAN+rVV10 converged them, and any other method is a single point on those. This sort missed our check against the temperatures at which chlorosilanes begin to exchange Cl for F on fluoride powders, which tests only an order. Over 14 cases, the path's highest point over the free reagent in r²SCAN+rVV10 put 16 of 22 like pairs (73%) in the measured order, where the mark was 75% and chance gives 50%. No other reagent or sort of surface was tested. Si(CH₃)₄, which doesn't react, lay above SiCl₄ on 5 of the 5 fluorides that have both values, where the mark was 5 of 6. No single step's measured barrier was found. RPBE has no dispersion term, so can put a state that dispersion binds, as it does a large adsorbed molecule, far too high. The methods' agreement is therefore also counted without it. A search with twice the effort and another seed led DFT to a highest saddle or a product over 0.1 eV lower in 8 of 28 repeated cases (by up to 1.19 eV), and to another sort of outcome in 3. On bare oxides alone, it found a lower one in 4 of 7. "], "members": [{"member": "Al", "note": "F* + Al(CH₃)₃ → CH₃* + AlF(CH₃)₂. Al goes to a terminal F that isn't bonded to that Al atom. In r²SCAN+rVV10 it is the leaving molecule's desorption (with any later settling of the surface), after the exchange, from the most strongly bound state that a separate search found, into which no path was calculated. Along the path alone it's 2.66 eV. No saddle was found on its path. Its own record lists a doubt.", "r²SCAN+rVV10": 3.14, "HSE06-D3(BJ)": 2.98, "rev-vdW-DF2": 2.73, "RPBE": 1.86, "ωB97M-V": 3.04}, {"member": "B", "note": "F* + B(CH₃)₃ → CH₃* + BF(CH₃)₂. B goes to a terminal F that isn't bonded to that Al atom. In r²SCAN+rVV10 this path's own products lie 1.3 eV above the saddle.", "r²SCAN+rVV10": 1.99, "HSE06-D3(BJ)": 1.84, "rev-vdW-DF2": 1.71, "RPBE": 1.26, "ωB97M-V": 1.9}, {"member": "Ga", "note": "F* + Ga(CH₃)₃ → CH₃* + GaF(CH₃)₂. Ga goes to a terminal F that isn't bonded to that Al atom. In r²SCAN+rVV10 it is the leaving molecule's desorption (with any later settling of the surface), after the exchange, from the most strongly bound state that a separate search found, into which no path was calculated. Along the path alone it's 2.97 eV. No saddle was found on its path. Its own record lists a doubt.", "r²SCAN+rVV10": 3.17, "HSE06-D3(BJ)": 3.0, "rev-vdW-DF2": 2.77, "RPBE": 1.88, "ωB97M-V": 3.09}, {"member": "In", "note": "F* + In(CH₃)₃ → CH₃* + InF(CH₃)₂. In goes to a terminal F that isn't bonded to that Al atom. In r²SCAN+rVV10 this path's own products lie 2.9 eV above the saddle.", "r²SCAN+rVV10": 3.41, "HSE06-D3(BJ)": 3.27, "rev-vdW-DF2": 2.98, "RPBE": 2.06, "ωB97M-V": 3.3}], "agreement": {"margin": 0.03, "all methods but RPBE": {"on_each_member's_sign": {"agree": 4, "disagree": 0}, "on_each_pair's_order": {"agree": 5, "disagree": 0, "too_close_to_tell": 1}}, "all methods": {"on_each_member's_sign": {"agree": 4, "disagree": 0}, "on_each_pair's_order": {"agree": 5, "disagree": 0, "too_close_to_tell": 1}}, "HSE06-D3(BJ) against r²SCAN+rVV10": {"on_each_member's_sign": {"agree": 4, "disagree": 0}, "on_each_pair's_order": {"agree": 5, "disagree": 0, "too_close_to_tell": 1}, "mean_difference": -0.155, "mean_absolute_difference_as_percent_of_the_mean_size": 5.3, "mean_absolute_difference_in_changes_between_members_as_percent_of_their_mean_size": 2.3}, "rev-vdW-DF2 against r²SCAN+rVV10": {"on_each_member's_sign": {"agree": 4, "disagree": 0}, "on_each_pair's_order": {"agree": 5, "disagree": 0, "too_close_to_tell": 1}, "mean_difference": -0.38, "mean_absolute_difference_as_percent_of_the_mean_size": 13.0, "mean_absolute_difference_in_changes_between_members_as_percent_of_their_mean_size": 10.7}, "ωB97M-V against r²SCAN+rVV10": {"on_each_member's_sign": {"agree": 4, "disagree": 0}, "on_each_pair's_order": {"agree": 5, "disagree": 0, "too_close_to_tell": 1}, "mean_difference": -0.095, "mean_absolute_difference_as_percent_of_the_mean_size": 3.2, "mean_absolute_difference_in_changes_between_members_as_percent_of_their_mean_size": 2.3}, "RPBE against r²SCAN+rVV10": {"on_each_member's_sign": {"agree": 4, "disagree": 0}, "on_each_pair's_order": {"agree": 5, "disagree": 0, "too_close_to_tell": 1}, "mean_difference": -1.16, "mean_absolute_difference_as_percent_of_the_mean_size": 39.7, "mean_absolute_difference_in_changes_between_members_as_percent_of_their_mean_size": 43.6}}}, {"quantity": "the saddle's energy from the gas, in eV", "methods_and_checks": ["A model of a step in thermal atomic layer etching. Materials and reagents are varied systematically, so this pair needn't be a known or workable etch. A star marks what is bound to the surface. Each gas is the one written molecule, though some would condense or form dimers, as those of Al and Ga do strongly. Plane-wave PAW DFT on slabs in the DFT code, with no zero-point terms. A learned potential proposed the structures, r²SCAN+rVV10 converged them, and any other method is a single point on those. This sort missed our check against the temperatures at which chlorosilanes begin to exchange Cl for F on fluoride powders, which tests only an order. Over 14 cases, the path's highest point over the free reagent in r²SCAN+rVV10 put 16 of 22 like pairs (73%) in the measured order, where the mark was 75% and chance gives 50%. No other reagent or sort of surface was tested. Si(CH₃)₄, which doesn't react, lay above SiCl₄ on 5 of the 5 fluorides that have both values, where the mark was 5 of 6. No single step's measured barrier was found. RPBE has no dispersion term, so can put a state that dispersion binds, as it does a large adsorbed molecule, far too high. The methods' agreement is therefore also counted without it. A search with twice the effort and another seed led DFT to a highest saddle or a product over 0.1 eV lower in 8 of 28 repeated cases (by up to 1.19 eV), and to another sort of outcome in 3. On bare oxides alone, it found a lower one in 4 of 7. "], "members": [{"member": "Al", "note": "F* + Al(CH₃)₃ → CH₃* + AlF(CH₃)₂. Al goes to a terminal F that isn't bonded to that Al atom. The path rises with no saddle."}, {"member": "B", "note": "F* + B(CH₃)₃ → CH₃* + BF(CH₃)₂. B goes to a terminal F that isn't bonded to that Al atom. In r²SCAN+rVV10 this path's own products lie 1.3 eV above the saddle.", "r²SCAN+rVV10": -0.07, "HSE06-D3(BJ)": 0.04, "rev-vdW-DF2": 0.11, "RPBE": 1.06, "ωB97M-V": 0.0}, {"member": "Ga", "note": "F* + Ga(CH₃)₃ → CH₃* + GaF(CH₃)₂. Ga goes to a terminal F that isn't bonded to that Al atom. The path rises with no saddle."}, {"member": "In", "note": "F* + In(CH₃)₃ → CH₃* + InF(CH₃)₂. In goes to a terminal F that isn't bonded to that Al atom. In r²SCAN+rVV10 this path's own products lie 2.9 eV above the saddle.", "r²SCAN+rVV10": -1.43, "HSE06-D3(BJ)": -1.19, "rev-vdW-DF2": -1.02, "RPBE": 0.27, "ωB97M-V": -1.31}], "agreement": {"margin": 0.03, "all methods but RPBE": {"on_each_member's_sign": {"agree": 1, "disagree": 1}, "on_each_pair's_order": {"agree": 1, "disagree": 0}}, "all methods": {"on_each_member's_sign": {"agree": 0, "disagree": 2}, "on_each_pair's_order": {"agree": 1, "disagree": 0}}, "HSE06-D3(BJ) against r²SCAN+rVV10": {"on_each_member's_sign": {"agree": 1, "disagree": 1}, "on_each_pair's_order": {"agree": 1, "disagree": 0}, "mean_difference": 0.175, "mean_absolute_difference_as_percent_of_the_mean_size": 23.3, "mean_absolute_difference_in_changes_between_members_as_percent_of_their_mean_size": 9.6}, "rev-vdW-DF2 against r²SCAN+rVV10": {"on_each_member's_sign": {"agree": 1, "disagree": 1}, "on_each_pair's_order": {"agree": 1, "disagree": 0}, "mean_difference": 0.295, "mean_absolute_difference_as_percent_of_the_mean_size": 39.3, "mean_absolute_difference_in_changes_between_members_as_percent_of_their_mean_size": 16.9}, "ωB97M-V against r²SCAN+rVV10": {"on_each_member's_sign": {"agree": 1, "disagree": 0, "too_close_to_tell": 1}, "on_each_pair's_order": {"agree": 1, "disagree": 0}, "mean_difference": 0.095, "mean_absolute_difference_as_percent_of_the_mean_size": 12.7, "mean_absolute_difference_in_changes_between_members_as_percent_of_their_mean_size": 3.7}, "RPBE against r²SCAN+rVV10": {"on_each_member's_sign": {"agree": 0, "disagree": 2}, "on_each_pair's_order": {"agree": 1, "disagree": 0}, "mean_difference": 1.42, "mean_absolute_difference_as_percent_of_the_mean_size": 188.7, "mean_absolute_difference_in_changes_between_members_as_percent_of_their_mean_size": 41.9}}}, {"quantity": "the adsorption energy, in eV", "methods_and_checks": ["A model of a step in thermal atomic layer etching. Materials and reagents are varied systematically, so this pair needn't be a known or workable etch. A star marks what is bound to the surface. Each gas is the one written molecule, though some would condense or form dimers, as those of Al and Ga do strongly. Plane-wave PAW DFT on slabs in the DFT code, with no zero-point terms. A learned potential proposed the structures, r²SCAN+rVV10 converged them, and any other method is a single point on those. This sort missed our check against the temperatures at which chlorosilanes begin to exchange Cl for F on fluoride powders, which tests only an order. Over 14 cases, the path's highest point over the free reagent in r²SCAN+rVV10 put 16 of 22 like pairs (73%) in the measured order, where the mark was 75% and chance gives 50%. No other reagent or sort of surface was tested. Si(CH₃)₄, which doesn't react, lay above SiCl₄ on 5 of the 5 fluorides that have both values, where the mark was 5 of 6. No single step's measured barrier was found. RPBE has no dispersion term, so can put a state that dispersion binds, as it does a large adsorbed molecule, far too high. The methods' agreement is therefore also counted without it. A search with twice the effort and another seed led DFT to a highest saddle or a product over 0.1 eV lower in 8 of 28 repeated cases (by up to 1.19 eV), and to another sort of outcome in 3. On bare oxides alone, it found a lower one in 4 of 7. "], "members": [{"member": "Al", "note": "F* + Al(CH₃)₃ → CH₃* + AlF(CH₃)₂. The gas is bound as an adduct, by its Al to the surface's F. Its own record lists a doubt.", "r²SCAN+rVV10": -1.95, "HSE06-D3(BJ)": -1.83, "rev-vdW-DF2": -1.63, "RPBE": -0.65, "ωB97M-V": -1.87}, {"member": "B", "note": "F* + B(CH₃)₃ → CH₃* + BF(CH₃)₂.", "r²SCAN+rVV10": -0.74, "HSE06-D3(BJ)": -0.63, "rev-vdW-DF2": -0.55, "RPBE": 0.25, "ωB97M-V": -0.71}, {"member": "Ga", "note": "F* + Ga(CH₃)₃ → CH₃* + GaF(CH₃)₂. The gas is bound as an adduct, by its Ga to the surface's F. Its own record lists a doubt.", "r²SCAN+rVV10": -1.49, "HSE06-D3(BJ)": -1.35, "rev-vdW-DF2": -1.21, "RPBE": -0.2, "ωB97M-V": -1.39}, {"member": "In", "note": "F* + In(CH₃)₃ → CH₃* + InF(CH₃)₂. The gas is bound as an adduct, by its In to the surface's F.", "r²SCAN+rVV10": -1.9, "HSE06-D3(BJ)": -1.73, "rev-vdW-DF2": -1.59, "RPBE": -0.56, "ωB97M-V": -1.77}], "agreement": {"margin": 0.03, "all methods but RPBE": {"on_each_member's_sign": {"agree": 4, "disagree": 0}, "on_each_pair's_order": {"agree": 6, "disagree": 0}}, "all methods": {"on_each_member's_sign": {"agree": 3, "disagree": 1}, "on_each_pair's_order": {"agree": 6, "disagree": 0}}, "HSE06-D3(BJ) against r²SCAN+rVV10": {"on_each_member's_sign": {"agree": 4, "disagree": 0}, "on_each_pair's_order": {"agree": 6, "disagree": 0}, "mean_difference": 0.135, "mean_absolute_difference_as_percent_of_the_mean_size": 8.9, "mean_absolute_difference_in_changes_between_members_as_percent_of_their_mean_size": 5.0}, "rev-vdW-DF2 against r²SCAN+rVV10": {"on_each_member's_sign": {"agree": 4, "disagree": 0}, "on_each_pair's_order": {"agree": 6, "disagree": 0}, "mean_difference": 0.275, "mean_absolute_difference_as_percent_of_the_mean_size": 18.1, "mean_absolute_difference_in_changes_between_members_as_percent_of_their_mean_size": 10.4}, "ωB97M-V against r²SCAN+rVV10": {"on_each_member's_sign": {"agree": 4, "disagree": 0}, "on_each_pair's_order": {"agree": 6, "disagree": 0}, "mean_difference": 0.085, "mean_absolute_difference_as_percent_of_the_mean_size": 5.6, "mean_absolute_difference_in_changes_between_members_as_percent_of_their_mean_size": 7.9}, "RPBE against r²SCAN+rVV10": {"on_each_member's_sign": {"agree": 3, "disagree": 1}, "on_each_pair's_order": {"agree": 6, "disagree": 0}, "mean_difference": 1.23, "mean_absolute_difference_as_percent_of_the_mean_size": 80.9, "mean_absolute_difference_in_changes_between_members_as_percent_of_their_mean_size": 26.2}}}, {"quantity": "the reaction energy, in eV", "methods_and_checks": ["A model of a step in thermal atomic layer etching. Materials and reagents are varied systematically, so this pair needn't be a known or workable etch. A star marks what is bound to the surface. Each gas is the one written molecule, though some would condense or form dimers, as those of Al and Ga do strongly. Plane-wave PAW DFT on slabs in the DFT code, with no zero-point terms. A learned potential proposed the structures, r²SCAN+rVV10 converged them, and any other method is a single point on those. This sort missed our check against the temperatures at which chlorosilanes begin to exchange Cl for F on fluoride powders, which tests only an order. Over 14 cases, the path's highest point over the free reagent in r²SCAN+rVV10 put 16 of 22 like pairs (73%) in the measured order, where the mark was 75% and chance gives 50%. No other reagent or sort of surface was tested. Si(CH₃)₄, which doesn't react, lay above SiCl₄ on 5 of the 5 fluorides that have both values, where the mark was 5 of 6. No single step's measured barrier was found. RPBE has no dispersion term, so can put a state that dispersion binds, as it does a large adsorbed molecule, far too high. The methods' agreement is therefore also counted without it. A search with twice the effort and another seed led DFT to a highest saddle or a product over 0.1 eV lower in 8 of 28 repeated cases (by up to 1.19 eV), and to another sort of outcome in 3. On bare oxides alone, it found a lower one in 4 of 7. "], "members": [{"member": "Al", "note": "F* + Al(CH₃)₃ → CH₃* + AlF(CH₃)₂. Its own record lists a doubt.", "r²SCAN+rVV10": 0.71, "HSE06-D3(BJ)": 0.72, "rev-vdW-DF2": 0.62, "RPBE": 0.78, "ωB97M-V": 0.66}, {"member": "B", "note": "F* + B(CH₃)₃ → CH₃* + BF(CH₃)₂.", "r²SCAN+rVV10": 1.25, "HSE06-D3(BJ)": 1.21, "rev-vdW-DF2": 1.16, "RPBE": 1.26, "ωB97M-V": 1.19}, {"member": "Ga", "note": "F* + Ga(CH₃)₃ → CH₃* + GaF(CH₃)₂. Its own record lists a doubt.", "r²SCAN+rVV10": 1.48, "HSE06-D3(BJ)": 1.48, "rev-vdW-DF2": 1.36, "RPBE": 1.49, "ωB97M-V": 1.45}, {"member": "In", "note": "F* + In(CH₃)₃ → CH₃* + InF(CH₃)₂.", "r²SCAN+rVV10": 1.51, "HSE06-D3(BJ)": 1.54, "rev-vdW-DF2": 1.39, "RPBE": 1.5, "ωB97M-V": 1.53}], "agreement": {"margin": 0.03, "all methods but RPBE": {"on_each_member's_sign": {"agree": 4, "disagree": 0}, "on_each_pair's_order": {"agree": 5, "disagree": 0, "too_close_to_tell": 1}}, "all methods": {"on_each_member's_sign": {"agree": 4, "disagree": 0}, "on_each_pair's_order": {"agree": 5, "disagree": 0, "too_close_to_tell": 1}}, "HSE06-D3(BJ) against r²SCAN+rVV10": {"on_each_member's_sign": {"agree": 4, "disagree": 0}, "on_each_pair's_order": {"agree": 5, "disagree": 0, "too_close_to_tell": 1}, "mean_difference": 0.0, "mean_absolute_difference_as_percent_of_the_mean_size": 1.6, "mean_absolute_difference_in_changes_between_members_as_percent_of_their_mean_size": 8.4}, "rev-vdW-DF2 against r²SCAN+rVV10": {"on_each_member's_sign": {"agree": 4, "disagree": 0}, "on_each_pair's_order": {"agree": 5, "disagree": 0, "too_close_to_tell": 1}, "mean_difference": -0.105, "mean_absolute_difference_as_percent_of_the_mean_size": 8.5, "mean_absolute_difference_in_changes_between_members_as_percent_of_their_mean_size": 4.6}, "ωB97M-V against r²SCAN+rVV10": {"on_each_member's_sign": {"agree": 4, "disagree": 0}, "on_each_pair's_order": {"agree": 5, "disagree": 0, "too_close_to_tell": 1}, "mean_difference": -0.03, "mean_absolute_difference_as_percent_of_the_mean_size": 3.2, "mean_absolute_difference_in_changes_between_members_as_percent_of_their_mean_size": 9.9}, "RPBE against r²SCAN+rVV10": {"on_each_member's_sign": {"agree": 4, "disagree": 0}, "on_each_pair's_order": {"agree": 5, "disagree": 0, "too_close_to_tell": 1}, "mean_difference": 0.02, "mean_absolute_difference_as_percent_of_the_mean_size": 2.0, "mean_absolute_difference_in_changes_between_members_as_percent_of_their_mean_size": 9.1}}}]}